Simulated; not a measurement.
{"formula": "La8Sb3Te4S", "space_group": "R-3m", "property": "electric field gradients and quadrupole couplings", "method": {"name": "r²SCAN+rVV10", "program": "dft", "known_error": "In our tests on 74 crystals, 83 quadrupole couplings of various elements lay typically 10% from the measured ones, and within 25% four times in five, though small ones can be far off."}, "notes": ["The gradients are for atoms at rest. Vzz is the tensor's principal value of largest size. A coupling is the size of eQVzz/h, for the isotope's tabulated quadrupole moment Q (Stone, IAEA, INDC(NDS)-0833, 2021). A site's number counts its element's sites in the structure's order.", "Spin–orbit coupling is left out, which can move the gradients at and beside Sb and Te. In our tests it moved some heavy elements' by next to nothing, and Bi's in Bi₂Se₃ by over half."], "caution": "Some of these results are doubtful; see the notes after them.", "values": {"sites": {"La1": {"Vzz_1e21_V_per_m2": 0.25, "asymmetry": 0.0, "isotope": "139La", "quadrupole_coupling_size_MHz": 1.25, "highest_NQR_line_MHz": 0.268}, "La2": {"Vzz_1e21_V_per_m2": 4.95, "asymmetry": 0.04, "isotope": "139La", "quadrupole_coupling_size_MHz": 24.7, "highest_NQR_line_MHz": 5.29}, "Sb": {"Vzz_1e21_V_per_m2": -1.32, "asymmetry": 0.67, "Vzz_axis": "at right angles to c", "isotope": "121Sb", "quadrupole_coupling_size_MHz": 17.4, "highest_NQR_line_MHz": 4.85}, "Te1": {"Vzz_1e21_V_per_m2": -1.37, "asymmetry": 0.0}, "Te2": {"Vzz_1e21_V_per_m2": 2.17, "asymmetry": 0.2}, "S": {"Vzz_1e21_V_per_m2": 0.46, "asymmetry": 0.0, "isotope": "33S", "quadrupole_coupling_size_MHz": 0.771, "highest_NQR_line_MHz": 0.385}}}, "structure": {"cell": {"a": 9.056, "c": 22.383}, "sites": [["La", "6c", 0, 0, 0.2476], ["La", "18h", 0.1605, 0.8395, 0.5778], ["Sb", "9d", 0.5, 0, 0.5], ["Te", "3a", 0, 0, 0], ["Te", "9e", 0.5, 0, 0], ["S", "3b", 0, 0, 0.5]], "relaxed_in": "r²SCAN+rVV10", "starting_structure": "a calculated one from the Alexandria database"}, "ground_state": {"method": "r²SCAN+rVV10", "program": "dft", "energy_above_hull_meV_per_atom": 27, "magnetic_order": "none"}, "notes_on_the_results": {"notes": ["At Sb, a coarser mesh of k-points changes the gradient by 6%.", "By Löwdin's projections, Sb's p orbital along the axis of Vzz holds 1.29 electrons, and the two across it 1.29 each on average. These counts move charge from anions to cations, so they compare only between sites with like neighbours, and to about 0.03 electron. In our tests an imbalance of under 0.2 electron followed the gradient poorly.", "At La1, La2, Te1, Te2 and S, a coarser mesh of k-points may change the gradient by up to a quarter, or by 0.04 × 10²¹ V/m² where it is small."]}, "run_times": {"this_property": ["r²SCAN+rVV10 single point with electric field gradients, 2 runs (16 atoms): 13 s (6×6×6 k-mesh) and 18 s (7×7×7 k-mesh) on 16 vCPUs (AMD EPYC).", "r²SCAN+rVV10 single point (16 atoms, 432 k-points): 51 s on 16 vCPUs (Intel Xeon).", "Together these used 22 vCPU-minutes."]}}